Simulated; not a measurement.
{"formula": "CaB8O11(OH)4", "space_group": "P2_1", "property": "elastic stiffness", "method": {"name": "r²SCAN, from the stresses under strains of about 1% with the atoms relaxed, at 0 K", "program": "dft", "known_error": "In our tests of r²SCAN on semiconductors and insulators without moments, the bulk modulus was typically 6% from the measured one (167 crystals), and the shear modulus 4%, mostly too high (57)."}, "notes": ["The constants are the independent ones, in Voigt's notation, with x along a and y in the plane of a and b.", "The first three moduli are a polycrystal's, as Hill's means of Reuss's and Voigt's bounds, and they give the sound speeds and the Debye temperature. The hydrostatic bulk modulus is a single crystal's, in the limit of zero pressure. The minimum conductivity is Cahill's estimate of what vibrations alone would carry in the same solid fully disordered, at high temperature, and isn't the crystal's.", "An elastically stable crystal can still have unstable vibrations.", "The remaining notes are on the crystal's structure and ground state.", "The gap in r²SCAN is typically 20 to 30% too narrow, by our tests."], "caution": "Some of these results are doubtful; see the notes after them.", "structure": {"cell": {"a": 7.446, "b": 8.321, "c": 9.778, "beta": 108.06}, "sites": [["Ca", "2a", 0.0987, 0.0011, 0.2777], ["H", "2a", 0.3272, 0.5241, 0.906], ["H", "2a", 0.373, 0.5293, 0.1782], ["H", "2a", 0.3645, 0.05, 0.5692], ["H", "2a", 0.3643, 0.0136, 0.1026], ["B", "2a", 0.013, 0.3329, 0.4869], ["B", "2a", 0.0375, 0.3428, 0.0193], ["B", "2a", 0.0816, 0.0925, 0.9029], ["B", "2a", 0.0872, 0.0922, 0.6428], ["B", "2a", 0.1267, 0.3785, 0.2822], ["B", "2a", 0.3848, 0.0825, 0.8492], ["B", "2a", 0.4053, 0.4802, 0.7308], ["B", "2a", 0.4159, 0.4716, 0.48], ["O", "2a", -0.0003, 0.2479, 0.6024], ["O", "2a", 0.0162, 0.2567, 0.8971], ["O", "2a", 0.0103, 0.0193, 0.7549], ["O", "2a", 0.0195, 0.9992, 0.0044], ["O", "2a", 0.0531, 0.9866, 0.5204], ["O", "2a", 0.0752, 0.2705, 0.3804], ["O", "2a", 0.1096, 0.2828, 0.1547], ["O", "2a", 0.2746, 0.5097, 0.8017], ["O", "2a", 0.2892, 0.0858, 0.9473], ["O", "2a", 0.2938, 0.106, 0.7069], ["O", "2a", 0.3175, 0.443, 0.3399], ["O", "2a", 0.3328, 0.4523, 0.5862], ["O", "2a", 0.4008, 0.0239, 0.4827], ["O", "2a", 0.4039, 0.9769, 0.2048], ["O", "2a", 0.4248, 0.5527, 0.1001]], "relaxed_in": "r²SCAN", "starting_structure": "a measured one from the Crystallography Open Database"}, "values": {"bulk_modulus_GPa": 35.6, "shear_modulus_GPa": 28.5, "young_modulus_GPa": 67.5, "poisson_ratio": 0.18, "elastically_stable": true, "elastic_constants_GPa": {"C11": 60.7, "C12": 6.5, "C13": 12.9, "C22": 53.7, "C23": 25.6, "C33": 169, "C44": 53.2, "C55": 33.4, "C66": 12.6, "C15": -3.7, "C25": -8.8, "C35": -3.6, "C46": -13.7}, "density_g_per_cm3": 2.14, "hydrostatic_bulk_modulus_GPa": 29.7, "bulk_modulus_bounds_GPa": [29.7, 41.5], "shear_modulus_bounds_GPa": [21.3, 35.7], "universal_anisotropy_index": 3.8, "bulk_over_shear_modulus": 1.25, "young_moduli_along_x_y_z_GPa": [59.1, 47.5, 155], "linear_compressibilities_along_x_y_z_per_TPa": [14.6, 16.7, 2.4], "longitudinal_sound_speed_km_per_s": 5.87, "transverse_sound_speed_km_per_s": 3.65, "mean_sound_speed_km_per_s": 4.03, "debye_temperature_K": 551, "minimum_lattice_thermal_conductivity_W_per_m_K": 1.6}, "ground_state": {"method": "r²SCAN", "program": "dft", "energy_above_hull_meV_per_atom": 0, "magnetic_order": "none"}, "notes_on_the_results": {"notes": ["The crystal is so anisotropic that its polycrystal's moduli are only a rough guide."]}, "run_times": {"this_property": ["r²SCAN relaxation in a fixed cell for the elastic constants, 9 runs (56 atoms, 30 k-points): from 63 s to 2.1 min (both of those: 7 steps) on 16 vCPUs (Intel Xeon), summing to 14 min."]}}